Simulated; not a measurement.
{"formula": "Ho2Te4O11", "space_group": "C2/c", "property": "electronic permittivity and Born charges", "method": {"name": "HSE06 perturbation theory, with the ions held, on the structure from r²SCAN", "program": "our DFT code", "known_error": "In our tests of HSE06 on 19 crystals without moments, the electronic permittivity was typically 2% from the measured one, and at worst 35% too low, but no tested crystal had 4f in the core."}, "notes": ["The indices and the reflectance, at normal incidence, hold well below the gap and above the vibrations, and the polarisability is by Clausius and Mossotti's relation. A single permittivity is a mean over directions, and the single index and the reflectance follow from the mean electronic permittivity. The principal indices are listed lowest first, and the birefringence is their spread.", "Tensors have x along a and y in the plane of a and b, and a Born tensor is that of the atom at its site's listed position, with a row for each direction of the field. An element's sites are numbered in the structure's order.", "The structure's stability wasn't tested in HSE06.", "The values leave out spin–orbit coupling.", "The remaining notes are on the crystal's structure and ground state.", "Ho is calculated as trivalent, with its 4f electrons held in the core, so their moment and levels are left out. Its PAW file is pslibrary's, regenerated with an added f projector that was set by agreement with VASP.", "The gap in r²SCAN is usually too narrow, but the 4f levels that are left out, above all Pr's and Tb's, can really lie inside a wide gap, and make the real one narrower still.", "The ground state's values with spin–orbit coupling are our DFT code's without it, plus the changes that VASP finds in r²SCAN, since our DFT code can't add it with our PAW files that hold 4f electrons in the core."], "caution": "Some of these results are doubtful; see the notes after them.", "structure": {"cell": {"a": 12.348, "b": 5.107, "c": 16.091, "beta": 105.7}, "sites": [["Ho", "8f", 0.1185, 0.2485, 0.0363], ["Te", "8f", 0.1213, 0.2202, 0.698], ["Te", "8f", 0.1285, 0.219, 0.3747], ["O", "4e", 0, 0.6513, 0.25], ["O", "8f", 0.0236, 0.0806, 0.5949], ["O", "8f", 0.0702, 0.3914, 0.4557], ["O", "8f", 0.1467, 0.4433, 0.1664], ["O", "8f", 0.208, 0.0461, 0.947], ["O", "8f", 0.2464, 0.0629, 0.6257]], "relaxed_in": "r²SCAN", "starting_structure": "a measured one from the Crystallography Open Database"}, "values": {"electronic_permittivity": 4.22, "refractive_index": 2.05, "principal_refractive_indices": [1.924, 2.031, 2.197], "birefringence": 0.273, "reflectance_below_the_gap": 0.119, "electronic_polarisability_Å3_per_formula_unit": 30.2, "electronic_permittivity_tensor": [[4.57, 0, -0.47], [0, 4.12, 0], [-0.47, 0, 3.96]], "born_charges_e": [{"site": "Ho", "mean": 4.28, "tensor": [[3.96, 0.1, -0.44], [-0.04, 4.45, 0.21], [-0.22, -0.09, 4.44]]}, {"site": "Te1", "mean": 4.21, "tensor": [[5.6, -0.71, -1.16], [-0.05, 3.32, 0.59], [-1.27, 0.89, 3.72]]}, {"site": "Te2", "mean": 3.77, "tensor": [[4.58, 0.89, -0.35], [0.43, 3.86, -0.48], [-0.36, -0.54, 2.86]]}, {"site": "O1", "mean": -2.64, "tensor": [[-4.48, 0, 1.15], [0, -1.55, 0], [1.93, 0, -1.89]]}, {"site": "O2", "mean": -2.25, "tensor": [[-2.3, -0.38, -0.31], [-0.44, -1.94, -0.67], [-0.35, -0.43, -2.51]]}, {"site": "O3", "mean": -2.15, "tensor": [[-2.23, 0.33, 0.89], [0.37, -2.11, -0.99], [0.43, -0.84, -2.11]]}, {"site": "O4", "mean": -2.04, "tensor": [[-1.64, 0.65, 0.4], [0.24, -2.6, -0.88], [0.12, -0.48, -1.88]]}, {"site": "O5", "mean": -2.08, "tensor": [[-2.0, -0.29, -0.03], [-0.3, -2.3, -1.16], [-0.11, -0.78, -1.95]]}, {"site": "O6", "mean": -2.43, "tensor": [[-3.74, -0.7, 0.43], [-0.91, -1.9, -0.32], [0.79, -0.04, -1.65]]}]}, "ground_state": {"method": "r²SCAN", "program": "our DFT code", "energy_above_hull_meV_per_atom": 0, "magnetic_order_without_4f_moments": "none"}, "notes_on_the_results": {"notes": ["The field's k-mesh was a little too coarse. So HSE06's response is corrected by two thirds of the change that r²SCAN shows from that mesh to a converged one, since HSE06's electronic permittivity changed by about that share in our tests. Uncorrected, the mean electronic permittivity is 4.19."]}, "run_times": {"this_property": ["Our DFT code, HSE06 single point (34 atoms, 9 k-points): 1.8 min on 16 vCPUs (AMD EPYC).", "Our DFT code, HSE06 DFPT permittivity and Born charges with their ground state (34 atoms, 9 k-points): 18 min on 32 vCPUs (Intel Xeon).", "Our DFT code, r²SCAN DFPT permittivity and Born charges with their ground state, 2 runs (34 atoms): 2.5 min (9 k-points) and 22 min (25 k-points, 192-point k-mesh for the field's response in a reduced basis) on 16 vCPUs (Intel Xeon).", "Together these used 16 vCPU-hours."]}}